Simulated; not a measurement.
{"formula": "Sc3In5", "space_group": "Cmmm", "property": "magnetic ground state among collinear orders", "method": {"name": "r²SCAN", "program": "dft", "known_error": "On metals with no moment on V to Ni or in an f shell in our tests, it told rightly whether a magnet has a net moment or is an antiferromagnet in 4 of 7, gave moments to 7 of 18 that have no magnetic order, and made weak magnets' moments several times too large. Its competing phases and elements may have used any of our builds. Put on one zero, their energies agreed within 0.13 meV per atom in nine of ten, but about one magnetic run in fifty ended in another state."}, "notes": ["The moments are spins alone, and a site's is that within a sphere whose radius is about 0.4 of its atom's shortest bond.", "A label such as Sc1 counts that element's sites, in the structure's order."], "caution": "Some of these results are doubtful; see the notes after them.", "structure": {"cell": {"a": 8.932, "b": 8.972, "c": 4.492}, "sites": [["Sc", "2a", 0, 0, 0], ["Sc", "4j", 0, 0.2678, 0.5], ["In", "2b", 0.5, 0, 0], ["In", "4e", 0.25, 0.25, 0], ["In", "4h", 0.2325, 0, 0.5]], "relaxed_in": "r²SCAN", "starting_structure": "a calculated one from the Alexandria database"}, "values": {"magnetic_order": "antiferromagnetic", "kind_of_order_is_decided_in_this_method": true, "net_moment_μB_per_formula_unit": 0.0, "site_moments_μB": {"Sc1": [0.26, -0.26]}, "list_of_orders": [{"order": "the ground state's order (spins opposed in all of the Sc1–Sc1 pairs at 4.51 Å and none at 6.32 Å)", "energy_meV_per_magnetic_atom": -6.6}, {"order": "spins opposed in none of the Sc1–Sc1 pairs at 4.51 Å and all at 6.32 Å", "energy_meV_per_magnetic_atom": -3.8}, {"order": "spins opposed in all of the Sc1–Sc1 pairs at 4.51 Å and all at 6.32 Å", "energy_meV_per_magnetic_atom": -2.0}, {"order": "no moments", "energy_meV_per_magnetic_atom": 0}]}, "ground_state": {"method": "r²SCAN", "program": "dft", "energy_above_hull_meV_per_atom": 22}, "notes_on_the_results": {"notes": ["By their coarse meshes of k-points, the list's energies can be several meV off.", "Learned potentials relaxed some other structures of this formula and put them higher, and DFT didn't calculate them, so one may still be lower.", "Spins are opposed in all of the Sc1–Sc1 pairs at 4.49 Å and in none at 6.33 Å. The spins form alternating (001) layers, 4.5 Å apart. Only some starts reach its moments, and DFT often gives such a metal moments that the real one lacks, so this one's may not be real.", "This is the lowest state found from eight collinear starts. The list's distances and energies, per magnetic atom, are from rougher runs with fewer k-points, on the structure relaxed from parallel spins. With the two compared states relaxed and with the full k-points, this state lies 7.9 meV per magnetic atom below the state without moments. The atoms that count as magnetic here are 1/3 of the Sc."]}}